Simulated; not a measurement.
{"formula": "Ba2GeS4", "space_group": "Ama2", "property": "band gap", "method": {"name": "HSE06, without phonons or spin–orbit coupling, but for the values that name the coupling", "program": "dft", "known_error": "In our tests on 150 semiconductors to which it gave 1 to 4 eV, HSE06 missed the measured gap by 0.3 eV on average, and was up to about 1 eV too narrow in ionic ones."}, "notes": ["Coordinates of k are in the reciprocal axes of the conventional cell."], "values": {"band_gap_eV": 3.69, "gap_type": "indirect", "valence_top_at": "Γ", "conduction_bottom_at": "zone-boundary point k = (0, 1, 0)", "least_direct_gap_eV": 3.89, "least_direct_gap_at": "zone-boundary point k = (0, 1, 0)", "band_gap_with_spin_orbit_eV": 3.66}, "structure": {"cell": {"a": 10.172, "b": 10.58, "c": 7.438}, "sites": [["Ba", "4a", 0, 0, 0], ["Ba", "4b", 0.25, 0.1827, 0.4504], ["Ge", "4b", 0.25, 0.2799, 0.966], ["S", "4b", 0.25, 0.0922, 0.8302], ["S", "4b", 0.25, 0.4219, 0.7437], ["S", "8c", 0.0694, 0.2905, 0.1342]], "relaxed_in": "r²SCAN+rVV10", "starting_structure": "a calculated one from the Open Quantum Materials Database"}, "ground_state": {"method": "r²SCAN+rVV10", "program": "dft", "energy_above_hull_meV_per_atom": 50, "band_gap_eV": 2.99, "magnetic_order": "none"}, "notes_on_the_results": {"notes": ["The gap with spin–orbit coupling is HSE06's, less the 0.03 eV that the coupling takes from the gap in r²SCAN on this structure.", "The remaining notes are on the crystal's structure and ground state.", "The crystal lies 50 meV per atom above another structure of this formula, one built by analogy with a form of Sr₂GeS₄, in space group P2_1/m.", "Another structure of this formula, a measured one (COD 1538526) in space group Pnma, lies 35 meV per atom below the crystal."]}, "run_times": {"this_property": ["HSE06 single point with band energies (14 atoms, 32 k-points, bands at 2 k-points): 26 s on 16 vCPUs (AMD EPYC).", "r²SCAN single point, 2 runs (14 atoms): 11 s (32 k-points) and 17 s (96 k-points) on 4 vCPUs (AMD EPYC).", "r²SCAN single point with band energies (14 atoms, 32 k-points, bands at 54 k-points): 13 s on 16 vCPUs (AMD EPYC).", "r²SCAN single point with band energies (14 atoms, 32 k-points, bands at 8 k-points): 15 s on 4 vCPUs (AMD EPYC).", "r²SCAN+SOC single point with band energies (14 atoms, 32 k-points, with a search for the band edges over many further k-points): 55 s on 16 vCPUs (AMD EPYC).", "Together these used 28 vCPU-minutes.", "Of these, the runs added for a study of the band edges with spin–orbit coupling (methods run: r²SCAN, r²SCAN+SOC) used 21 vCPU-minutes.", "A calculation may also rest on runs that weren't added for it."]}}